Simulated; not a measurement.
{"material": "AuPb₃ on CdZnTe₂(110)", "family": "metallic compounds on III–V and II–VI semiconductors", "design": {"semiconductor": "CdZnTe2", "face": "(110)", "contact": "AuPb3"}, "name": "AuPb₃ on CdZnTe₂(110)", "semiconductor": "CdZnTe2", "semiconductor_face": "(110)", "contact": "AuPb3", "contact_structure": "relaxed from COD 1510273", "contact_space_group": "I-42m", "spin": "none, so any magnetic order is left out", "terminating_element": null, "segregated_element": null, "method": "Periodic cells of alternating semiconductor and contact, each with two interfaces and its own orientation of the contact, which takes the strain. The learned potential PET-MAD chose each cell's endings and arrangement. Our DFT code then relaxed all but the semiconductor's middle in r²SCAN (PAW, 480 eV). A barrier joins r²SCAN's Fermi level to the bulk's HSE06 band edges through the electrostatic potential in that middle, with spin–orbit coupling in the valence edge. It and the interface energy are means of the cell's two interfaces. The interface energy is against the bulk semiconductor and the strained contact, whose strain energy is the learned potential's, at the chemical potentials given, which are in the middle of any range that is left free, and against the pure element for any added atoms. That with no reservoir has each cell at the potentials that favour it least, of those that the two crystals allow with the difference between the two mixed elements held as given. A relaxation has settled once its forces are under 0.12 eV/Å and the next step promises under 0.03 eV, or once they are under 0.35 eV/Å and two steps have gained under 0.03 eV.", "check_against_measurements": {"summary": "This method failed its comparison with measurements on such contacts. Against 47 published barriers of cleanly laid contacts on III–V crystals, nearly all pure metals and two on an antimony-covered face, it was 0.30 eV off (root mean square), and 0.19 eV too low on average. The difference between two contacts on one crystal was 0.22 eV off, which is worse than the 0.17 eV of predicting none, though the difference between two semiconductors under one metal did beat that. These compounds, the ordered alloys and interface energies are unchecked. So these values are this method's, and aren't known to be a real contact's.", "properties": {}}, "notes": ["every interface is clean and at 0 K; the search lets the outer 3 to 4 Å of each crystal mix, which for a reactive metal can take up most or all of the contact, as that may be only 11 Å thick", "the search is short and can miss the lowest arrangement, and the barriers have no image lowering or band bending", "the k-mesh is shifted to leave out the zone's centre, so states at a band's very edge aren't sampled; a negative barrier means that the Fermi level lies in the band, and its size is rough", "VASP supplied the band edges' small steps from the k-mesh to the true extrema, and the spin–orbit shift", "the two mixed elements' chemical potentials differ as the energies of formation of CdTe and ZnTe do, or as nearly as the contact allows", "CdZnTe₂ is an ordered crystal, which stands for the alloy with equal parts", "a parent compound's calculated gap is 0.2 to 0.4 eV too narrow, so this crystal's is probably narrower than the real alloy's", "the comparison with measurements above has no II–VI crystal; in a separate one, electron barriers on ZnS, ZnTe and CdTe were nearly 0.4 eV too low"], "caution": "Some of these results are doubtful; see the notes after them.", "electron_barrier_eV": 0.72, "hole_barrier_eV": 0.76, "hse06_band_gap_eV": 1.48, "interface_energy_J_per_m2": 0.39, "interface_energy_with_no_reservoir_J_per_m2": 0.58, "values_are": "means over the cells", "cells_without_a_result": 0, "barrier_standard_error_eV": 0.14, "barrier_standard_error_is": "from the 0.14 eV by which such a contact's cells usually scatter", "chemical_potentials_against_the_elements_eV": {"Cd": -0.56, "Zn": -0.56, "Te": -0.56, "Au": -0.13, "Pb": -0.04}, "cells": [{"contact_face": "(110)", "contact_strains_percent": [6.7, 4.2], "area_angstrom2": 114.0, "formula": "Au16Cd26Pb58Te54Zn24", "electron_barrier_eV": 0.72, "hole_barrier_eV": 0.76, "interface_energy_J_per_m2": 0.39, "k_mesh": [4, 2, 1], "largest_force_eV_per_angstrom": 0.059, "relaxation_settled": true, "thickest_mixed_layer_angstrom": 2.2, "contact_atoms": 74, "contact_atoms_over_3.6_angstrom_from_the_semiconductors": 57, "structure_from_the_learned_potential": {"lattice_angstrom": [[0.0, 6.376, 0.0], [-17.871, 0.0, 0.0], [1.157, 2.918, 48.983]], "species": ["Pb", "Pb", "Pb", "Pb", "Pb", "Pb", "Au", "Au", "Au", "Au", "Pb", "Pb", "Pb", "Pb", "Pb", "Pb", "Pb", "Pb", "Pb", "Pb", "Te", "Cd", "Te", "Te", "Te", "Cd", "Cd", "Te", "Cd", "Te", "Zn", "Zn", "Te", "Te", "Te", "Zn", "Zn", "Cd", "Te", "Cd", "Te", "Cd", "Te", "Cd", "Te", "Zn", "Te", "Zn", "Te", "Zn", "Te", "Zn", "Te", "Te", "Cd", "Te", "Cd", "Te", "Cd", "Te", "Cd", "Zn", "Te", "Zn", "Te", "Zn", "Te", "Zn", "Te", "Te", "Cd", "Te", "Cd", "Te", "Cd", "Te", "Cd", "Zn", "Te", "Zn", "Te", "Zn", "Te", "Zn", "Te", "Te", "Cd", "Te", "Cd", "Te", "Cd", "Te", "Cd", "Zn", "Te", "Zn", "Te", "Zn", "Te", "Zn", "Te", "Te", "Cd", "Te", "Cd", "Te", "Cd", "Te", "Cd", "Zn", "Zn", "Zn", "Te", "Zn", "Te", "Te", "Te", "Cd", "Te", "Te", "Te", "Te", "Cd", "Pb", "Pb", "Pb", "Te", "Pb", "Pb", "Pb", "Pb", "Pb", "Pb", "Pb", "Pb", "Pb", "Au", "Au", "Au", "Au", "Pb", "Pb", "Pb", "Pb", "Pb", "Pb", "Pb", "Pb", "Pb", "Pb", "Pb", "Pb", "Au", "Au", "Au", "Au", "Pb", "Pb", "Pb", "Pb", "Pb", "Pb", "Pb", "Pb", "Pb", "Pb", "Pb", "Pb", "Au", "Au", "Au", "Au", "Pb", "Pb", "Pb", "Pb", "Pb", "Pb"], "cartesian_positions_angstrom": [[-8.366, 6.264, -20.479], [-17.987, 2.997, -20.446], [-14.011, 0.963, -20.444], [-11.517, 4.708, -20.448], [-2.906, 1.057, -20.108], [-5.49, 4.579, -20.173], [-16.077, 5.246, -20.06], [-10.949, 1.39, -19.973], [-2.548, 4.413, -19.332], [-5.865, 1.244, -19.548], [-8.469, 3.029, -18.851], [-18.078, 5.874, -18.03], [-14.323, 3.577, -18.619], [-1.504, 2.438, -17.314], [-4.758, 3.014, -17.414], [-10.011, 5.904, -17.511], [-11.445, 2.653, -17.418], [-3.92, 6.189, -17.111], [-7.09, 0.709, -16.851], [-13.407, -0.048, -17.068], [-15.911, 1.716, -16.766], [-6.735, 2.992, -14.802], [-0.01, 5.092, -14.627], [-8.858, 4.905, -14.545], [-4.534, 4.861, -14.31], [-15.757, 3.261, -14.403], [-11.126, 3.249, -14.456], [-13.438, 4.903, -14.357], [-2.174, 3.33, -14.364], [-6.711, 1.493, -12.342], [-17.857, 6.364, -12.296], [-8.88, 6.321, -12.291], [-11.136, 1.423, -12.324], [-2.235, 1.437, -12.299], [-15.649, 1.486, -12.232], [-4.506, 0.029, -12.165], [-13.413, 0.04, -12.19], [-11.148, 3.171, -10.084], [-0.007, 4.917, -10.054], [-6.703, 3.184, -10.072], [-8.932, 4.91, -10.043], [-2.226, 3.178, -10.061], [-4.464, 4.904, -9.994], [-15.641, 3.21, -10.0], [-13.388, 4.906, -10.012], [-13.391, 0.007, -7.795], [-15.638, 1.453, -7.807], [-8.933, 0.001, -7.809], [-11.164, 1.471, -7.832], [-4.472, 0.011, -7.788], [-6.706, 1.471, -7.83], [-17.878, -0.002, -7.811], [-2.236, 1.466, -7.822], [-13.403, 4.912, -5.585], [-15.637, 3.188, -5.585], [-8.936, 4.912, -5.585], [-11.169, 3.188, -5.585], [-4.468, 4.912, -5.585], [-6.702, 3.188, -5.585], [-17.871, 4.912, -5.585], [-2.234, 3.188, -5.585], [-13.403, 0.0, -3.351], [-15.637, 1.464, -3.351], [-8.936, 0.0, -3.351], [-11.169, 1.464, -3.351], [-4.468, 0.0, -3.351], [-6.702, 1.464, -3.351], [-17.871, 0.0, -3.351], [-2.234, 1.464, -3.351], [-13.403, 4.912, -1.117], [-15.637, 3.188, -1.117], [-8.936, 4.912, -1.117], [-11.169, 3.188, -1.117], [-4.468, 4.912, -1.117], [-6.702, 3.188, -1.117], [-17.871, 4.912, -1.117], [-2.234, 3.188, -1.117], [-13.403, 0.0, 1.117], [-15.637, 1.464, 1.117], [-8.936, 0.0, 1.117], [-11.169, 1.464, 1.117], [-4.468, 0.0, 1.117], [-6.702, 1.464, 1.117], [-17.871, 0.0, 1.117], [-2.234, 1.464, 1.117], [-13.403, 4.912, 3.351], [-15.637, 3.188, 3.351], [-8.936, 4.912, 3.351], [-11.169, 3.188, 3.351], [-4.468, 4.912, 3.351], [-6.702, 3.188, 3.351], [-17.871, 4.912, 3.351], [-2.234, 3.188, 3.351], [-13.403, 0.0, 5.585], [-15.637, 1.464, 5.585], [-8.936, 0.0, 5.585], [-11.169, 1.464, 5.585], [-4.468, 0.0, 5.585], [-6.702, 1.464, 5.585], [-17.871, 0.0, 5.585], [-2.234, 1.464, 5.585], [-13.417, 4.896, 7.786], [-15.656, 3.198, 7.804], [-8.924, 4.883, 7.787], [-11.169, 3.197, 7.8], [-4.458, 4.901, 7.811], [-6.682, 3.165, 7.831], [-17.885, 4.912, 7.809], [-2.235, 3.155, 7.848], [-17.842, 0.012, 10.012], [-13.44, 6.342, 9.991], [-4.492, -0.019, 10.034], [-11.181, 1.407, 9.996], [-8.929, 6.304, 10.011], [-6.73, 1.444, 10.078], [-15.627, 1.518, 10.087], [-2.237, 1.442, 10.108], [-2.182, 3.276, 12.24], [-17.816, 5.033, 12.294], [-4.528, 4.907, 12.264], [-13.437, 5.006, 12.299], [-8.972, 4.915, 12.286], [-6.741, 3.091, 12.431], [-11.23, 2.955, 12.619], [-15.648, 3.006, 12.786], [-6.94, 0.502, 14.083], [-2.105, 2.407, 14.978], [-0.819, 5.985, 15.421], [-5.207, 2.723, 15.71], [-4.131, 5.819, 15.418], [-11.24, 5.912, 15.332], [-12.756, 2.543, 15.779], [-14.729, 6.196, 15.729], [-9.306, 2.327, 15.586], [-16.764, 2.682, 16.74], [-7.952, 5.88, 16.998], [-14.346, 1.658, 18.114], [-5.148, 4.554, 18.001], [-1.276, 1.296, 18.046], [-10.418, 4.2, 17.616], [-13.391, 4.597, 18.292], [-4.278, 1.102, 18.454], [-1.988, 4.284, 18.345], [-11.034, 1.072, 18.319], [-16.728, 5.927, 18.418], [-7.724, 2.73, 18.522], [-16.606, 2.658, 20.14], [-7.368, 6.025, 20.244], [-13.338, 1.113, 20.81], [-4.287, 4.334, 20.807], [-1.903, 1.205, 20.892], [-10.75, 4.219, 20.572], [-5.009, 1.318, 21.256], [-14.04, 4.191, 21.104], [-10.012, 1.187, 21.082], [-1.237, 4.427, 21.198], [-16.482, 5.794, 21.777], [-7.592, 2.739, 21.878], [-12.575, 5.391, 23.367], [-3.828, 2.53, 23.701], [-14.853, 2.632, 23.568], [-5.72, 5.825, 23.526], [-0.392, 2.857, 23.671], [-9.124, 5.836, 23.345], [-2.258, 5.721, 23.746], [-11.418, 2.186, 23.505], [-16.181, 5.998, 25.095], [-7.259, 2.692, 25.182], [-13.77, 4.326, 25.837], [-4.882, 0.974, 25.964], [-0.852, 4.679, 26.13], [-9.8, 1.165, 25.699], [-13.084, 0.929, 26.49], [-4.118, 4.464, 26.525], [-1.69, 1.19, 26.636], [-10.573, 4.218, 26.162], [-16.33, 2.881, 26.708], [-7.53, 5.891, 26.828]]}, "structure_relaxed_in_r2scan": {"lattice_angstrom": [[0.0, 6.376, 0.0], [-17.871, 0.0, 0.0], [0.996, 2.867, 49.029]], "species": ["Pb", "Pb", "Pb", "Pb", "Pb", "Pb", "Au", "Au", "Au", "Au", "Pb", "Pb", "Pb", "Pb", "Pb", "Pb", "Pb", "Pb", "Pb", "Pb", "Te", "Cd", "Te", "Te", "Te", "Cd", "Cd", "Te", "Cd", "Te", "Zn", "Zn", "Te", "Te", "Te", "Zn", "Zn", "Cd", "Te", "Cd", "Te", "Cd", "Te", "Cd", "Te", "Zn", "Te", "Zn", "Te", "Zn", "Te", "Zn", "Te", "Te", "Cd", "Te", "Cd", "Te", "Cd", "Te", "Cd", "Zn", "Te", "Zn", "Te", "Zn", "Te", "Zn", "Te", "Te", "Cd", "Te", "Cd", "Te", "Cd", "Te", "Cd", "Zn", "Te", "Zn", "Te", "Zn", "Te", "Zn", "Te", "Te", "Cd", "Te", "Cd", "Te", "Cd", "Te", "Cd", "Zn", "Te", "Zn", "Te", "Zn", "Te", "Zn", "Te", "Te", "Cd", "Te", "Cd", "Te", "Cd", "Te", "Cd", "Zn", "Zn", "Zn", "Te", "Zn", "Te", "Te", "Te", "Cd", "Te", "Te", "Te", "Te", "Cd", "Pb", "Pb", "Pb", "Te", "Pb", "Pb", "Pb", "Pb", "Pb", "Pb", "Pb", "Pb", "Pb", "Au", "Au", "Au", "Au", "Pb", "Pb", "Pb", "Pb", "Pb", "Pb", "Pb", "Pb", "Pb", "Pb", "Pb", "Pb", "Au", "Au", "Au", "Au", "Pb", "Pb", "Pb", "Pb", "Pb", "Pb", "Pb", "Pb", "Pb", "Pb", "Pb", "Pb", "Au", "Au", "Au", "Au", "Pb", "Pb", "Pb", "Pb", "Pb", "Pb"], "cartesian_positions_angstrom": [[-8.379, 6.238, -20.543], [-17.866, 2.994, -20.556], [-13.927, 1.003, -20.406], [-11.594, 4.79, -20.431], [-2.948, 1.248, -20.288], [-5.374, 4.568, -20.304], [-15.974, 5.252, -20.157], [-10.887, 1.444, -19.924], [-2.452, 4.419, -19.558], [-5.876, 1.192, -19.578], [-8.551, 2.949, -18.794], [-18.114, 6.159, -18.505], [-14.344, 3.591, -18.548], [-1.51, 2.566, -17.475], [-4.705, 2.991, -17.476], [-9.945, 5.897, -17.594], [-11.412, 2.735, -17.359], [-3.827, 6.181, -17.36], [-7.002, 0.612, -16.858], [-13.335, -0.002, -17.056], [-15.889, 1.654, -16.755], [-6.74, 2.907, -14.844], [-0.034, 5.102, -14.667], [-8.847, 4.863, -14.513], [-4.625, 4.913, -14.405], [-15.813, 3.243, -14.426], [-11.157, 3.341, -14.283], [-13.491, 4.892, -14.343], [-2.233, 3.522, -14.144], [-6.741, 1.491, -12.321], [-17.874, 6.331, -12.326], [-8.871, 6.281, -12.274], [-11.155, 1.378, -12.306], [-2.274, 1.417, -12.323], [-15.686, 1.482, -12.232], [-4.568, -0.001, -12.195], [-13.459, 0.034, -12.18], [-11.175, 3.154, -10.093], [-0.039, 4.914, -10.058], [-6.721, 3.187, -10.073], [-8.957, 4.894, -10.016], [-2.249, 3.155, -10.083], [-4.477, 4.896, -10.002], [-15.672, 3.21, -10.01], [-13.409, 4.894, -10.003], [-13.403, 0.006, -7.799], [-15.649, 1.454, -7.806], [-8.943, 0.006, -7.805], [-11.176, 1.47, -7.823], [-4.478, 0.007, -7.798], [-6.71, 1.468, -7.826], [-17.89, -0.003, -7.819], [-2.244, 1.468, -7.822], [-13.403, 4.912, -5.585], [-15.637, 3.188, -5.585], [-8.936, 4.912, -5.585], [-11.169, 3.188, -5.585], [-4.468, 4.912, -5.585], [-6.702, 3.188, -5.585], [-17.871, 4.912, -5.585], [-2.234, 3.188, -5.585], [-13.403, 0.0, -3.351], [-15.637, 1.464, -3.351], [-8.936, 0.0, -3.351], [-11.169, 1.464, -3.351], [-4.468, 0.0, -3.351], [-6.702, 1.464, -3.351], [-17.871, 0.0, -3.351], [-2.234, 1.464, -3.351], [-13.403, 4.912, -1.117], [-15.637, 3.188, -1.117], [-8.936, 4.912, -1.117], [-11.169, 3.188, -1.117], [-4.468, 4.912, -1.117], [-6.702, 3.188, -1.117], [-17.871, 4.912, -1.117], [-2.234, 3.188, -1.117], [-13.403, 0.0, 1.117], [-15.637, 1.464, 1.117], [-8.936, 0.0, 1.117], [-11.169, 1.464, 1.117], [-4.468, 0.0, 1.117], [-6.702, 1.464, 1.117], [-17.871, 0.0, 1.117], [-2.234, 1.464, 1.117], [-13.403, 4.912, 3.351], [-15.637, 3.188, 3.351], [-8.936, 4.912, 3.351], [-11.169, 3.188, 3.351], [-4.468, 4.912, 3.351], [-6.702, 3.188, 3.351], [-17.871, 4.912, 3.351], [-2.234, 3.188, 3.351], [-13.403, 0.0, 5.585], [-15.637, 1.464, 5.585], [-8.936, 0.0, 5.585], [-11.169, 1.464, 5.585], [-4.468, 0.0, 5.585], [-6.702, 1.464, 5.585], [-17.871, 0.0, 5.585], [-2.234, 1.464, 5.585], [-13.395, 4.896, 7.779], [-15.634, 3.196, 7.813], [-8.925, 4.879, 7.783], [-11.166, 3.177, 7.824], [-4.445, 4.892, 7.798], [-6.678, 3.175, 7.83], [-17.871, 4.899, 7.797], [-2.224, 3.143, 7.863], [-17.788, -0.005, 10.005], [-13.406, 6.318, 10.009], [-4.464, -0.037, 10.03], [-11.161, 1.431, 10.043], [-8.928, 6.315, 10.005], [-6.701, 1.424, 10.044], [-15.586, 1.506, 10.071], [-2.201, 1.416, 10.101], [-2.098, 3.26, 12.228], [-17.758, 5.042, 12.281], [-4.467, 4.837, 12.215], [-13.381, 4.96, 12.294], [-8.923, 4.977, 12.305], [-6.745, 3.126, 12.333], [-11.158, 2.94, 12.712], [-15.623, 2.968, 12.787], [-7.206, 0.715, 14.179], [-1.832, 2.374, 14.93], [-0.539, 5.953, 15.532], [-4.84, 2.693, 15.597], [-4.416, 5.843, 15.287], [-11.126, 5.942, 15.408], [-13.133, 2.273, 15.633], [-14.888, 5.856, 15.679], [-9.386, 2.522, 15.89], [-16.582, 2.487, 16.578], [-7.661, 5.926, 17.085], [-14.249, 1.309, 18.126], [-5.083, 4.482, 17.929], [-1.024, 1.427, 18.084], [-10.237, 4.602, 17.852], [-13.262, 4.414, 18.268], [-4.162, 1.09, 18.344], [-2.033, 4.303, 18.323], [-11.126, 1.206, 18.35], [-16.631, 5.839, 18.582], [-7.486, 2.756, 18.641], [-16.378, 2.647, 20.062], [-7.592, 6.111, 20.351], [-13.25, 1.113, 20.852], [-4.318, 4.336, 20.728], [-2.0, 1.185, 20.779], [-10.894, 4.205, 20.724], [-5.07, 1.332, 21.138], [-13.994, 4.323, 21.128], [-10.139, 1.245, 21.187], [-1.306, 4.517, 21.163], [-16.536, 5.78, 21.82], [-7.664, 2.776, 21.884], [-12.454, 5.394, 23.488], [-3.632, 2.457, 23.586], [-14.967, 2.812, 23.535], [-5.921, 6.059, 23.455], [-0.298, 3.053, 23.522], [-9.155, 6.03, 23.47], [-2.644, 5.638, 23.732], [-11.646, 2.216, 23.677], [-16.273, 5.988, 25.16], [-7.307, 2.672, 25.215], [-13.884, 4.321, 25.887], [-4.881, 1.024, 25.865], [-1.025, 4.59, 25.997], [-9.826, 1.259, 25.823], [-13.134, 0.848, 26.642], [-4.327, 4.378, 26.522], [-1.826, 1.113, 26.553], [-10.711, 4.298, 26.311], [-16.449, 2.846, 26.636], [-7.465, 5.954, 26.919]]}}], "notes_on_the_results": {"notes": ["in its cell the two crystals have mixed, so the interface isn't abrupt: the barrier there is that of the mixed layer found, and not of the contact's own crystal and face, and the interface energy includes the heat of that reaction, as far as this thin cell and short search let it go", "the search could add or remove atoms at the chemical potentials given, as if from a reservoir, and the interface energy includes what that gained; had the two crystals been their only source, with pure elements left over or the alloy's proportions shifted, the same cells would give 0.58 J/m², or less if those elements reacted in turn"]}, "run_times": ["structure search with the learned potential PET-MAD, 2 runs (145 to 178 atoms): 615 to 619 s each on 16 vCPUs (AMD EPYC).", "r²SCAN relaxation in our DFT code (178 atoms): 427 s on 60 vCPUs (AMD EPYC).", "r²SCAN single point in our DFT code (178 atoms): 603 s on 60 vCPUs (AMD EPYC)."]}